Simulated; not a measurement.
{"formula": "Rb2CaNpO4", "space_group": "P2/m", "property": "magnetic ground state among collinear orders", "method": {"name": "r²SCAN+U (U = 1 eV on Np)", "program": "dft", "known_error": "Our tests don't give its error for the magnetic order of a compound of Np or Pu, and it can choose the wrong order, or give one to a crystal that really has none."}, "notes": ["The moments are spins alone, and a site's is that within a sphere whose radius is about 0.4 of its atom's shortest bond.", "The values with spin–orbit coupling rest on a further run, with no atom moved and the spins started along c. All the others leave it out. A small change in an actinide's spin doesn't show that the coupling matters little.", "The moments on neptunium are the spins alone, without the orbital moment, which opposes the spin and is usually as large or larger. The real moments on neptunium, and their order, may be quite different, or they may vanish.", "With spin–orbit coupling a gap in r²SCAN+U is usually too narrow, so it needn't be nearer the real one than the gap without."], "caution": "Some of these results are doubtful; see the notes after them.", "structure": {"cell": {"a": 6.079, "b": 3.573, "c": 6.804, "beta": 107.28}, "sites": [["Rb", "1a", 0, 0, 0], ["Rb", "1e", 0.5, 0.5, 0], ["Ca", "1f", 0, 0.5, 0.5], ["Np", "1g", 0.5, 0, 0.5], ["O", "2m", 0.2488, 0, 0.6754], ["O", "2n", 0.2858, 0.5, 0.3192]], "relaxed_in": "r²SCAN+U (U = 1 eV on Np)", "starting_structure": "a calculated one from the Alexandria database"}, "values": {"magnetic_order": "ferromagnetic", "kind_of_order_is_decided_in_this_method": false, "net_moment_μB_per_formula_unit": 3.0, "magnetisation_T": 0.25, "site_moments_μB": {"Np": 2.59}, "with_spin_orbit": {"sizes_of_spin_moments_μB": {"Np": 2.45}, "net_spin_moment_μB_per_formula_unit": 2.87}, "without_it_on_the_same_k_points": {"sizes_of_spin_moments_μB": {"Np": 2.59}, "net_spin_moment_μB_per_formula_unit": 3.0}, "list_of_orders": [{"order": "spins opposed in none of the Np–Np pairs at 3.57 Å, all at 6.08 Å and none at 6.80 Å", "energy_meV_per_magnetic_atom": 0.0}, {"order": "spins opposed in none of the Np–Np pairs at 3.57 Å, all at 6.08 Å and half at 6.80 Å", "energy_meV_per_magnetic_atom": 0.0}, {"order": "parallel spins", "energy_meV_per_magnetic_atom": 0}, {"order": "spins opposed in none of the Np–Np pairs at 3.57 Å, none at 6.08 Å and all at 6.80 Å", "energy_meV_per_magnetic_atom": 0.0}, {"order": "spins opposed in all of the Np–Np pairs at 3.57 Å, all at 6.08 Å and none at 6.80 Å", "energy_meV_per_magnetic_atom": 1.6}]}, "ground_state": {"method": "r²SCAN+U", "program": "dft", "energy_above_hull_meV_per_atom": 0}, "notes_on_the_results": {"notes": ["By their coarse meshes of k-points, the list's energies can be several meV off.", "The magnetic order is undecided, since the lowest states are too close to rank with confidence. One of them has opposed spins and no net moment, and the values are for another.", "No state is clearly lower than this one, of those found from 14 collinear starts. The list's distances and energies, per Np, are from rougher runs with fewer k-points, on the structure relaxed from parallel spins. With the full k-points, and relaxed only where that promised a gain, the best other state lies 0.1 meV per Np lower. That is so slight that parallel spins are shown by convention. The gap depends on the order: in r²SCAN+U and on the same k-points, another state, with opposed spins and no net moment, has a gap that is 0.07 eV wider. In the rougher runs, an opposed order at +1.6 meV per Np has a gap in r²SCAN+U that is 0.30 eV wider than parallel spins'. The list leaves out further states, from 0.0 up.", "The electrons with a U may settle in several states, and this is the lowest that a search found in this cell. A run that starts from free atoms' orbitals, with high parallel spins, ends instead in another insulating state. That lies 24 meV per atom above the lowest state that a search of the orbitals finds, with both on a starting guess that a learned potential had relaxed and DFT hadn't."]}}